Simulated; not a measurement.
{"formula": "ZrO2", "space_group": "P4_2/nmc", "property": "Seebeck coefficient against doping and temperature", "of": {"carriers": "electrons"}, "method": {"name": "Boltzmann equation at a constant relaxation time, on HSE06's bands with spin–orbit coupling, as our own script fitted them to its levels and r²SCAN's", "program": "The DFT code and BoltzTraP2 26.3.1", "known_error": "In our only tests with gaps over 1 eV in r²SCAN, on three oxides and TiCoSb, whose gaps reach 2.2 eV, it fell short of all 14 measured coefficients, typically by a third."}, "notes": ["BoltzTraP2 interpolated the bands from 359 k-points that symmetry leaves distinct, and misses further points near the edges by about 1 meV.", "Each mass is that of one parabolic band with as many electrons and the same conductivity or Seebeck coefficient.", "The values without an axis are for grains of all orientations side by side.", "While one sign of carrier conducts, the coefficient depends on how the relaxation time changes with energy, and not on its length. The second set of values has scattering in proportion to the density of states, which in doped crystals missed measurements by more, nearly always falling short, and sometimes had the wrong sign.", "Doping only moves the Fermi level in the static crystal's bands, which is crude at 10²¹ per cm³. Phonon drag and polarons are left out, and whether the crystal can be so doped or so heated isn't calculated.", "The remaining notes are on the crystal's structure and ground state.", "The gap in r²SCAN is typically 20 to 30% too narrow, by our tests."], "caution": "Some of these results are doubtful; see the notes after them.", "values": {"net_doping_per_cm3": [1e+18, 1e+19, 1e+20, 1e+21], "seebeck_coefficient_microvolt_per_K": {"300 K": [-484, -289, -117, -36], "600 K": [-578, -381, -195, -92], "900 K": [-654, -457, -268, -145]}, "seebeck_coefficient_with_scattering_by_density_of_states_microvolt_per_K": {"300 K": [-431, -238, -80, 4], "600 K": [-521, -324, -141, -2], "900 K": [-576, -378, -187, -28]}, "seebeck_coefficient_by_axis_microvolt_per_K": {"a": {"300 K": [-484, -288, -117, -37], "600 K": [-578, -381, -195, -94], "900 K": [-655, -458, -269, -148]}, "c": {"300 K": [-485, -290, -118, -35], "600 K": [-579, -382, -196, -78], "900 K": [-648, -451, -261, -125]}}, "conductivity_over_relaxation_time_1e18_per_ohm_m_s": {"300 K": [0.033, 0.33, 3.2, 24], "600 K": [0.031, 0.31, 3.0, 23], "900 K": [0.027, 0.27, 2.6, 20]}, "conductivity_over_relaxation_time_by_axis_1e18_per_ohm_m_s": {"a": {"300 K": [0.043, 0.43, 4.1, 31], "600 K": [0.04, 0.4, 3.8, 29], "900 K": [0.035, 0.35, 3.4, 26]}, "c": {"300 K": [0.013, 0.13, 1.3, 10], "600 K": [0.013, 0.12, 1.2, 9.2], "900 K": [0.011, 0.11, 1.0, 7.7]}}, "fermi_level_above_the_conduction_band_bottom_eV": {"300 K": [-0.08, -0.02, 0.07, 0.33], "600 K": [-0.22, -0.1, 0.04, 0.29], "900 K": [-0.39, -0.21, -0.01, 0.24]}, "conductivity_mass_in_electron_masses": {"300 K": [0.85, 0.86, 0.89, 1.2], "600 K": [0.92, 0.92, 0.95, 1.2], "900 K": [1.0, 1.1, 1.1, 1.4]}, "seebeck_mass_in_electron_masses": {"300 K": [0.93, 0.93, 0.94, 1.2], "600 K": [0.96, 0.97, 0.99, 1.6], "900 K": [1.2, 1.2, 1.2, 1.9]}, "highest_power_factor_over_relaxation_time_1e10_W_per_m_K2_s": {"300 K": 4.4, "600 K": 19, "900 K": 42}, "doping_at_that_power_factor_per_cm3": {"300 K": 7e+19, "600 K": 1e+21, "900 K": 1e+21}, "seebeck_coefficient_at_that_power_factor_microvolt_per_K": {"300 K": -137, "600 K": -92, "900 K": -145}, "with_a_coefficient_of_at_least_100_microvolt_per_K": {"highest_power_factor_over_relaxation_time_1e10_W_per_m_K2_s": {"600 K": 14}, "doping_at_that_power_factor_per_cm3": {"600 K": 5e+20}, "seebeck_coefficient_at_that_power_factor_microvolt_per_K": {"600 K": -101}}, "gap_of_these_bands_eV": 5.71}, "structure": {"origin_choice": 2, "cell": {"a": 3.601, "c": 5.228}, "sites": [["Zr", "2a", 0.75, 0.25, 0.75], ["O", "4d", 0.25, 0.25, 0.0532]], "relaxed_in": "r²SCAN", "starting_structure": "a calculated one from the Materials Project"}, "ground_state": {"method": "r²SCAN", "program": "dft", "energy_above_hull_meV_per_atom": 27, "magnetic_order": "none"}, "notes_on_the_results": {"notes": ["The bands are r²SCAN's, corrected by a fit to HSE06's own levels at 64 k-points. Near the edges the fit misses a point that is left out of it by about 3 meV, on average.", "The bands have a gap of 5.71 eV, against a gap of 4.60 eV in r²SCAN with spin–orbit coupling.", "Within 0.3 eV of their bottom, the conduction bands have minima at Γ (one valley).", "The highest power factor is sought among the dopings of 10¹⁷ to 10²¹ per cm³ that give the coefficient the carriers' own sign, and leave the Fermi level within 0.5 eV of the gap. At 600 and 900 K it is still rising at one of those limits. At 600 K its coefficient is under 100 μV/K in size, so the carriers' own conduction of heat would leave a poor thermoelectric.", "The remaining notes are on the crystal's structure and ground state.", "The crystal lies 27 meV per atom above another structure of this formula, a measured one (COD 2300296) in space group P2_1/c."]}, "run_times": {"this_property": ["r²SCAN+SOC single point with band energies, 4 runs (6 atoms, 150 k-points): from 11 s (bands at 4 k-points) to 35 s (bands at 63 k-points) on 4 vCPUs, summing to 85 s.", "r²SCAN+SOC single point with band energies, 2 runs (6 atoms, 150 k-points): 13 s (bands at 111 k-points) and 18 s (bands at 205 k-points) on 16 vCPUs (AMD EPYC).", "Gaussian-process model of a hybrid's correction to the bands, 3 runs: 2 to 3 s each on 4 vCPUs (AMD EPYC), summing to 7 s.", "HSE06+SOC single point with band energies, 2 runs (6 atoms, 72 k-points, light settings): 1.9 min (bands at 20 k-points) and 4.2 min (bands at 28 k-points) on 16 vCPUs (AMD EPYC).", "BoltzTraP2, band interpolation and Boltzmann transport (6 atoms, 10 bands, 359 irreducible k-points): 13 s on 4 vCPUs (AMD EPYC).", "BoltzTraP2, band interpolation and search for valleys (6 atoms, 10 bands, 359 irreducible k-points): 5 s on 4 vCPUs (AMD EPYC).", "Together these used 1.9 vCPU-hours."]}}